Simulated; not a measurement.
{"formula": "Ni3V2Se8", "space_group": "Pbam", "property": "electric field gradients and quadrupole couplings", "method": {"name": "r²SCAN", "program": "our DFT code", "known_error": "In our tests on 74 crystals, 83 quadrupole couplings of various elements lay typically 10% from the measured ones, and within 25% four times in five, though small ones can be far off."}, "notes": ["The gradients are for atoms at rest. Vzz is the tensor's principal value of largest size. A coupling is the size of eQVzz/h, for the isotope's tabulated quadrupole moment Q (Stone, IAEA, INDC(NDS)-0833, 2021). A site's number counts its element's sites in the structure's order."], "caution": "Some of these results are doubtful; see the notes after them.", "values": {"sites": {"Ni1": {"Vzz_1e21_V_per_m2": -8.96, "asymmetry": 0.3, "isotope": "61Ni", "quadrupole_coupling_size_MHz": 35.1, "highest_NQR_line_MHz": 17.8}, "Ni2": {"Vzz_1e21_V_per_m2": -4.51, "asymmetry": 0.96, "isotope": "61Ni", "quadrupole_coupling_size_MHz": 17.7, "highest_NQR_line_MHz": 10.1}, "V": {"Vzz_1e21_V_per_m2": -3.7, "asymmetry": 0.62, "Vzz_axis": "at 45° to its shortest bond (to Se)", "isotope": "51V", "quadrupole_coupling_size_MHz": 4.66, "highest_NQR_line_MHz": 0.958}, "Se1": {"Vzz_1e21_V_per_m2": -5.9, "asymmetry": 0.89}, "Se2": {"Vzz_1e21_V_per_m2": -7.64, "asymmetry": 0.94}, "Se3": {"Vzz_1e21_V_per_m2": -7.0, "asymmetry": 0.81}, "Se4": {"Vzz_1e21_V_per_m2": -9.29, "asymmetry": 0.29}}}, "structure": {"cell": {"a": 10.497, "b": 14.609, "c": 3.408}, "sites": [["Ni", "2a", 0, 0, 0], ["Ni", "4g", 0.1419, 0.2716, 0], ["V", "4h", 0.1941, 0.8736, 0.5], ["Se", "4g", 0.0239, 0.8434, 0], ["Se", "4g", 0.2187, 0.9972, 0], ["Se", "4h", 0.0732, 0.3687, 0.5], ["Se", "4h", 0.2329, 0.7101, 0.5]], "relaxed_in": "r²SCAN", "starting_structure": "a guess, made by putting other elements into another crystal's structure, and relaxing or resizing it with learned potentials"}, "ground_state": {"method": "r²SCAN", "program": "our DFT code", "energy_above_hull_meV_per_atom": 0, "magnetic_order": "none"}, "notes_on_the_results": {"notes": ["By Löwdin's projections, V's d orbitals hold 3.86 electrons, and dxy + dx²−y² − (dxz + dyz)/2 − dz² is −0.08, with z along the axis of Vzz. These counts move charge from anions to cations, so they compare only between sites with like neighbours, and to about 0.03 electron. A positive imbalance makes Vzz more positive, but uneven p orbitals, which aren't counted, often outweigh it.", "The gradient at Ni1 and Ni2 is less sure than the known error says. In our repeats of gradients over 0.3 × 10²¹ V/m² that passed our other checks, our DFT code's and VASP's sizes differed by over a quarter at 17 of 48 sites of Ni and 12 of 44 of Ir, against 4% of all others.", "Where the asymmetry is near 1, Vzz's sign and axis say little.", "The remaining notes are on the crystal's structure and ground state.", "In r²SCAN, a gap as narrow as this crystal's is often half the real one, or less."]}, "run_times": {"this_property": ["Our DFT code, r²SCAN single point with electric field gradients (26 atoms, 84 k-points): 34 s on 16 vCPUs (Intel Xeon).", "Our DFT code, r²SCAN single point (26 atoms, 84 k-points): 73 s on 16 vCPUs (Intel Xeon).", "Together these used 29 vCPU-minutes."]}}